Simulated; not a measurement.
{"formula": "La4PTe3", "space_group": "R-3m", "property": "plasma frequency and Fermi velocity", "method": {"name": "r²SCAN+rVV10", "program": "The DFT code and BoltzTraP2 26.3.1", "known_error": "In our tests on 28 metals, its plasma frequencies missed the measured ones by 13% in the median and were mostly too high, most of all in the magnets Fe and FeSn, at 1.7 and 2.6 times the measured."}, "notes": ["BoltzTraP2 interpolated the bands from 625 irreducible k-points. The sums over the Fermi surface are at 300 K, without spin–orbit coupling. The plasma frequency is Drude's, unscreened. All electrons are taken to have one mean free path λ, which isn't calculated. Correlations that make electrons heavier are left out."], "structure": {"cell": {"a": 4.431, "c": 45.31}, "sites": [["La", "6c", 0, 0, 0.1245], ["La", "6c", 0, 0, 0.3679], ["P", "3a", 0, 0, 0], ["Te", "3b", 0, 0, 0.5], ["Te", "6c", 0, 0, 0.2528]], "relaxed_in": "r²SCAN+rVV10", "starting_structure": "a calculated one from the Alexandria database"}, "values": {"plasma_frequency_eV": 3.29, "rms_fermi_velocity_1e5_m_per_s": 5.41, "resistivity_times_mean_free_path_1e-16_ohm_m2": 26.5, "lowest_plasma_frequency_eV": 2.62, "highest_plasma_frequency_eV": 3.58, "resistivity_times_mean_free_path_along_best_axis_1e-16_ohm_m2": 22.9, "resistivity_times_mean_free_path_along_worst_axis_1e-16_ohm_m2": 38.4}, "ground_state": {"method": "r²SCAN+rVV10", "program": "dft", "energy_above_hull_meV_per_atom": 11, "magnetic_order": "none"}, "notes_on_the_results": {"notes": ["The plasma frequency is 3.58 eV in the ab plane and 2.62 along c, with a root mean square of 3.29. On their own k-mesh, these sums have 0.45 states per eV and atom at the Fermi level.", "The resistivity times λ is 22.9 × 10⁻¹⁶ Ω m² in the ab plane and 38.4 along c, with a harmonic mean of 26.5."]}, "run_times": {"this_property": ["r²SCAN+rVV10 single point with band energies (8 atoms, 196 k-points, bands at 33 k-points): 20 s on 4 vCPUs (Intel Xeon).", "r²SCAN+rVV10 single point with band energies, 6 runs (8 atoms, 196 k-points): from 8 s (bands at 111 k-points) to 26 s (bands at 320 k-points) on 16 vCPUs, summing to 1.8 min.", "BoltzTraP2, band interpolation and Boltzmann transport, 4 runs (8 atoms, 4 bands): from 4 s (33 irreducible k-points) to 6 s (625 irreducible k-points) on 4 vCPUs (AMD EPYC), summing to 19 s.", "Together these used 31 vCPU-minutes."]}}